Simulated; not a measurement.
{"title": "Selective deposition: the packing of a layer of BuSH [butanethiol] on Si(100)-(2×1), with one NH₂ and one H on each dimer, and every NH₂ on the same side of the row", "series": [{"series": "Selective deposition: a layer of BuSH [butanethiol] on each surface", "what_changes": "the surface"}, {"series": "Selective deposition: a layer of each inhibitor on Si(100)-(2×1), with one NH₂ and one H on each dimer, and every NH₂ on the same side of the row", "what_changes": "the inhibitor"}], "layer": "a layer of C₄H₉S from BuSH, held by S–Si bonds, in place of some of the face's NH₂", "equation": "BuSH + NH₂* → C₄H₉S* + NH₃", "notation": "A star marks what is bound to the surface.", "method": {"slab": "The slab was cut from the bulk crystal, with 7 atomic layers and an H-capped back. The lowest 2 layers and their H are held. The top's arrangement is the lowest in DFT of several that annealing with the learned potential PET-MAD-S proposed. For this record DFT relaxed all but the 32 held atoms of the slab's 88 (Si₅₆N₄H₂₈), in a periodic cell of 10.87 by 10.87 Å at 90° (1.18 nm²) that is 32.5 Å high.", "dft": "Plane-wave PAW DFT, with a cutoff of 510 eV (around which the plane waves fade out), a 2×2 mesh of k-points shifted from Γ by 0.5 and 0.5 of a step, Gaussian smearing of 0.01 eV and a dipole correction. Each gas is one molecule in a box, at the same cutoff. Structures were converged on r²SCAN+rVV10's own forces, nearly always to 0.04 eV/Å, and to 0.1 unless a doubt says otherwise, by our optimiser, in which a learned potential only chooses the next point. Each energy is then a single point with a search for lower electronic states, magnetic ones included. The values in HSE06-D3(BJ), optB88-vdW, rev-vdW-DF2 and ωB97M-V are such single points on r²SCAN+rVV10's structures, and not those methods' own minima or saddles.", "form": "Its form is the product of a first reaction on the clean face: condensation of its S–H with the face's N–H group.", "search": "Molecules were added one at a time, from 333 starts in all, which the potential PET-MAD (PET-MAD-S 1.6, learned from r²SCAN without spin), with D3(BJ) added, relaxed and ranked. In that search each took the lowest site that was left, and the earlier ones kept theirs, though DFT may have preferred other sites at each coverage. The best were also annealed from 450 K with a second learned potential. At each listed coverage DFT took a few steps from the best few of each search, and relaxed the lowest. A lower packing may exist."}, "known_errors": ["This method's transition states missed our check against measurements: r²SCAN+rVV10 put 18 of 19, mostly of small molecules on silicon and metals, lower against the gas than experiments do, and was off by 0.38 eV on average (76% of their mean size, or 3.7 decades in a rate at 250 °C), and rev-vdW-DF2 by 0.30 eV (59%). A second check judged r²SCAN+rVV10's mean errors by pass marks that we fixed beforehand. Its measurements are mostly of small molecules, and its desorptions mostly of weakly bound ones, near 200 K. The 55 free-energy barriers to desorption from metals were 22% off, mostly too high, which passes, but is no better than guessing one value for all (rev-vdW-DF2 was 30% off, mostly too low, and misses). Without Au and Ag r²SCAN+rVV10's error is 32%, which would miss. The 31 on bare oxides and graphite were 18% off, which passes (rev-vdW-DF2 was 29% off, and misses). The 20 prefactors of desorption were 1.5 decades off, mostly too high, which only just passes, but is no better than guessing one value for all. The 16 free-energy barriers to a first reaction on metals were 26% off, mostly too low, which misses (rev-vdW-DF2 was 26% off, mostly too low, and misses). The 14 free-energy barriers to a layer's decomposition on metals were 51% off, mostly too high, which misses, and is no better than guessing one value for all (rev-vdW-DF2 was 50% off, and misses). The worst was four times too high, in a perfect layer that left its fragments no free site, and 3 more layers gave no value. The 10 chances that a precursor reacts at a collision were 4.2 decades off, too high in 8, which misses, and is no better than guessing one value for all (rev-vdW-DF2 was 4.0 decades off, too high in 8, and misses). About half of those references are our estimates from the dose that saturates a face, whereas the calculation is for its best site. The 12 chances that H₂ or CH₄ reacts at a collision with a metal were 1.6 decades off, too high in 12, which passes (rev-vdW-DF2 was 1.0 decades off, too high in 10, and passes). The 43 full layers' densities were 27% off, which misses. On metals the outcome was right for 42 of 43 molecules that react on heating, and 18 of 27 that leave whole, which misses. Another 5 of its slowest cases hadn't ended. No rate was checked for a precursor of Mo, Ru or Hf, on a native oxide, or for any precursor on a layer.", "Of 30 random early layers that were searched again, twice as hard and from another seed, 28 (nine on conductors) were compared in r²SCAN+rVV10, as the other two had since been given another form. The full layer's count changed in 10 (36%), by one molecule in seven and by two in three, so its density is rough. At the same coverage the mean energy of adding moved by 0.05 eV on average (4% of its mean size), either way. The first molecule's moved by over 0.1 eV in five, and by 0.69 eV (32%) at most.", "Every molecule takes one form, that of the first on the clean face, and counts only if it lies about as close to the face as that. Later reactions, such as further bonds to the face or cross-links, are left out, as are the barriers to adding each molecule. The cell holds a whole number of molecules, so the density comes in steps of 0.85 per nm². A real layer has disorder and gaps that so small a cell can't show.", "Energies are electronic ones, extrapolated to no smearing, with no zero-point, thermal or entropy terms and no spin–orbit coupling. They hold for this slab and coverage, and the slab's size wasn't varied for this case.", "These are calculated steps on ideal slabs, and no forecast of whether or where a film grows, even where the methods agree. A rule that we built on such steps called 22 of 50 published cases of selective deposition rightly (44%), where always saying “no selectivity” gets 25."], "coverages": {"about": "An energy of adding is the equation's, for each molecule that was added since the row before, and is negative where that is favourable. Heights are those of each molecule's top atom above the clean face's four highest heavy atoms. The hidden share and the widest opening (a circle's diameter) are of the molecules' van der Waals spheres, seen from straight above. The spacing is the mean distance to the nearest molecule's foot. Charges are Bader's, for each molecule's largest fragment. All but the energies are r²SCAN+rVV10's.", "in_order": [{"molecules": 0, "per_nm2": 0.0, "protons_on_the_face": {"N–H": 8}, "dipole_e_Å": 0.43, "levels_from_the_vacuum_eV": {"highest_filled": -4.52, "lowest_empty": -3.01}}, {"molecules": 1, "per_nm2": 0.8, "energy_of_adding_eV": {"r²SCAN+rVV10": -0.64, "rev-vdW-DF2": -0.66, "optB88-vdW": -0.74, "HSE06-D3(BJ)": -0.77, "ωB97M-V": -0.68}, "bonds_to_the_face": {"S–Si": {"for_each_molecule": 1.0, "mean_Å": 2.15}}, "heights_Å": [3.6], "spacing_Å": 10.9, "hidden_share": 0.26, "widest_opening_Å": 8.3, "charge_e": -0.7, "protons_on_the_face": {"N–H": 6}, "dipole_e_Å": 0.48, "levels_from_the_vacuum_eV": {"highest_filled": -4.51, "lowest_empty": -2.94}}, {"molecules": 2, "per_nm2": 1.7, "bonds_to_the_face": {"S–Si": {"for_each_molecule": 1.0, "mean_Å": 2.15}}, "heights_Å": [3.5, 4.4], "spacing_Å": 7.7, "hidden_share": 0.5, "widest_opening_Å": 5.1, "charge_e": -0.69, "protons_on_the_face": {"N–H": 4}, "dipole_e_Å": 0.35, "levels_from_the_vacuum_eV": {"highest_filled": -4.72, "lowest_empty": -3.14}}, {"molecules": 3, "per_nm2": 2.5, "bonds_to_the_face": {"S–Si": {"for_each_molecule": 1.0, "mean_Å": 2.15}}, "heights_Å": [3.5, 4.3, 4.3], "spacing_Å": 4.0, "hidden_share": 0.75, "widest_opening_Å": 3.2, "charge_e": -0.68, "protons_on_the_face": {"N–H": 2}, "dipole_e_Å": 0.25, "levels_from_the_vacuum_eV": {"highest_filled": -4.79, "lowest_empty": -3.26}}, {"molecules": 4, "per_nm2": 3.4, "is": "the full layer", "bonds_to_the_face": {"S–Si": {"for_each_molecule": 1.0, "mean_Å": 2.14}}, "heights_Å": [4.2, 4.2, 4.2, 4.2], "spacing_Å": 3.8, "hidden_share": 0.92, "widest_opening_Å": 0.7, "charge_e": -0.67, "dipole_e_Å": 0.15, "levels_from_the_vacuum_eV": {"highest_filled": -4.84, "lowest_empty": -3.38}}]}, "full_layer": {"criterion": "By our own criterion the layer is full once further molecules would each gain over 0.5 eV less than the first, on average. That is the least limit that we use.", "molecules": 4, "per_nm2": 3.4, "beyond": "The search saw no open site left of the sort that this form needs.", "count_by_each_method_among_the_listed_coverages": {"r²SCAN+rVV10": 4, "rev-vdW-DF2": 4, "optB88-vdW": 4, "HSE06-D3(BJ)": 4, "ωB97M-V": 4}}, "values": [{"quantity": "the energy of adding the first molecule", "eV": {"r²SCAN+rVV10": -0.64, "rev-vdW-DF2": -0.66, "optB88-vdW": -0.74, "HSE06-D3(BJ)": -0.77, "ωB97M-V": -0.68}, "agreement": "The slab's 5 methods with dispersion agree on the sign, and span 0.13 eV, or 20% of r²SCAN+rVV10's value."}, {"quantity": "the mean energy of adding a molecule, up to the full layer", "eV": {"r²SCAN+rVV10": -0.59, "rev-vdW-DF2": -0.59, "optB88-vdW": -0.7, "HSE06-D3(BJ)": -0.71, "ωB97M-V": -0.65}, "agreement": "The slab's 5 methods with dispersion agree on the sign, and span 0.12 eV, or 20% of r²SCAN+rVV10's value."}], "structure": {"about": "The full layer as r²SCAN+rVV10 relaxed it, in Å, without the hydrogens on carbon. The vacuum lies along +z.", "cell_in_the_plane": [[10.87, 0.0], [0.0, 10.87]], "molecules": ["C 4.45 12.05 20.17; C 4.45 11.55 18.73; C 5.10 10.18 18.59; C 5.12 9.69 17.14; S 5.84 8.02 17.07", "C -0.99 6.61 20.17; C -0.99 6.11 18.73; C -0.33 4.74 18.59; C -0.32 4.26 17.15; S 0.41 2.58 17.07", "C 1.71 9.35 20.14; C 1.73 8.85 18.71; C 2.37 7.47 18.58; C 2.40 6.98 17.14; S 3.12 5.30 17.07", "C 7.16 14.77 20.16; C 7.17 14.27 18.73; C 7.82 12.90 18.59; C 7.84 12.41 17.15; S 8.56 10.73 17.07"], "atoms_of_the_face_that_they_are_bonded_to": "Si 3.26 4.92 14.97; Si 5.98 7.64 14.97; Si 8.70 10.36 14.97; Si 0.54 2.20 14.97"}, "notes_on_the_results": {"doubts": ["By r²SCAN+rVV10 this form wouldn't be taken up in 100 s at 100 Pa and then stay for a second, between 100 and 300 °C, so the layer may not form."]}, "run_times": ["search for a layer's packing with the learned potential PET-MAD and D3(BJ), 5 runs (102 to 158 atoms): 4 to 392 s each on 32 vCPUs (Intel Xeon).", "r²SCAN+rVV10 relaxation, with the learned potential PET-MAD choosing the steps, 3 runs (88 to 121 atoms): 44 to 129 s each on 16 vCPUs (AMD EPYC, Intel Xeon).", "r²SCAN+rVV10 single point, with a search for lower electronic states, 7 runs (88 to 132 atoms): 73 to 290 s each on 16 vCPUs (AMD EPYC, Intel Xeon).", "anneals by molecular dynamics, and relaxations with a learned potential, and not DFT, 4 runs (99 to 132 atoms): 146 to 168 s each on one shared H100.", "r²SCAN+rVV10 start of a relaxation, with the learned potential PET-MAD choosing the steps, 20 runs (99 to 132 atoms): 41 to 127 s each on 16 vCPUs (AMD EPYC, Intel Xeon).", "r²SCAN+rVV10 relaxation of a molecule in the DFT code, with the learned potential PET-MAD choosing the steps, 2 runs (4 to 15 atoms): 16 to 36 s each on 8 vCPUs (AMD EPYC).", "r²SCAN+rVV10 single point of a molecule in the DFT code, with a search for lower electronic states, 2 runs (4 to 15 atoms): 15 to 39 s each on 8 vCPUs (AMD EPYC).", "search for a layer's weakest molecule with the learned potential PET-MAD and D3(BJ) (144 atoms): 58 s on 16 vCPUs (Intel Xeon).", "rev-vdW-DF2 single point, with a search for lower electronic states, 6 runs (88 to 132 atoms): 79 to 152 s each on 16 vCPUs (AMD EPYC, Intel Xeon).", "optB88-vdW single point, with a search for lower electronic states, 6 runs (88 to 132 atoms): 86 to 208 s each on 16 vCPUs (Intel Xeon).", "HSE06-D3(BJ) single point, with a search for lower electronic states, 6 runs (88 to 132 atoms): 319 to 1,495 s each on 16 vCPUs (Intel Xeon).", "ωB97M-V single point, with a search for lower electronic states, 6 runs (88 to 132 atoms): 1,240 to 3,845 s each on 16 vCPUs (AMD EPYC, Intel Xeon).", "rev-vdW-DF2 single point of a molecule in the DFT code, with a search for lower electronic states, 2 runs (4 to 15 atoms): 13 to 28 s each on 8 vCPUs (AMD EPYC).", "optB88-vdW single point of a molecule in the DFT code, with a search for lower electronic states, 2 runs (4 to 15 atoms): 12 to 29 s each on 8 vCPUs (AMD EPYC).", "HSE06-D3(BJ) single point of a molecule in the DFT code, with a search for lower electronic states, 2 runs (4 to 15 atoms): 13 to 26 s each on 8 vCPUs (AMD EPYC).", "ωB97M-V single point of a molecule in the DFT code, with a search for lower electronic states, 2 runs (4 to 15 atoms): 37 to 92 s each on 8 vCPUs (AMD EPYC)."]}